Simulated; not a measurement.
{"formula": "Ba3Zn3Al", "space_group": "Cmcm", "property": "plasma frequency and Fermi velocity", "method": {"name": "r²SCAN", "program": "The DFT code and BoltzTraP2 26.3.1", "known_error": "In our tests on 28 metals, its plasma frequencies missed the measured ones by 13% in the median and were mostly too high, most of all in the magnets Fe and FeSn, at 1.7 and 2.6 times the measured."}, "notes": ["BoltzTraP2 interpolated the bands from 592 irreducible k-points. The sums over the Fermi surface are at 300 K, without spin–orbit coupling. The plasma frequency is Drude's, unscreened. All electrons are taken to have one mean free path λ, which isn't calculated. Correlations that make electrons heavier are left out."], "values": {"plasma_frequency_eV": 1.89, "rms_fermi_velocity_1e5_m_per_s": 2.85, "resistivity_times_mean_free_path_1e-16_ohm_m2": 41.4, "lowest_plasma_frequency_eV": 1.19, "highest_plasma_frequency_eV": 2.62, "resistivity_times_mean_free_path_along_best_axis_1e-16_ohm_m2": 22.4, "resistivity_times_mean_free_path_along_worst_axis_1e-16_ohm_m2": 92.4}, "structure": {"cell": {"a": 4.558, "b": 12.368, "c": 15.495}, "sites": [["Ba", "4c", 0, 0.0065, 0.25], ["Ba", "8f", 0, 0.2674, 0.6019], ["Zn", "4c", 0, 0.3087, 0.25], ["Zn", "8f", 0, 0.4447, 0.076], ["Al", "4a", 0, 0, 0]], "relaxed_in": "r²SCAN", "starting_structure": "a calculated one from the Alexandria database"}, "ground_state": {"method": "r²SCAN", "program": "dft", "energy_above_hull_meV_per_atom": 23, "magnetic_order": "none"}, "notes_on_the_results": {"notes": ["The plasma frequency is 2.62 eV along a, 1.56 along c and 1.19 along b, with a root mean square of 1.89. On their own k-mesh, these sums have 0.52 states per eV and atom at the Fermi level.", "The resistivity times λ is 22.4 × 10⁻¹⁶ Ω m² along a, 58.5 along c and 92.4 along b, with a harmonic mean of 41.4."]}, "run_times": {"this_property": ["r²SCAN single point with band energies, 7 runs (14 atoms, 120 k-points): from 13 s (bands at 42 k-points) to 69 s (bands at 592 k-points) on 16 vCPUs, summing to 4.1 min.", "BoltzTraP2, band interpolation and Boltzmann transport, 4 runs (14 atoms, 8 bands): from 3 s (42 irreducible k-points) to 4 s (592 irreducible k-points) on 4 vCPUs (AMD EPYC), summing to 13 s.", "Together these used 66 vCPU-minutes."]}}